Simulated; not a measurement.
{"formula": "C6H18N16O6", "space_group": "P-1", "property": "spin–orbit splittings at the band edges", "method": {"name": "r²SCAN with spin–orbit coupling", "program": "dft", "known_error": "In our tests on 11 semiconductors with no atom heavier than tellurium, r²SCAN's split-off energies were typically 5% under the measured ones (in Carrier and Wei, arXiv:cond-mat/0403409), while its gaps are usually too narrow, and its spin splittings have had only one test against measurement (Sakano et al., arXiv:1205.3005)."}, "notes": ["The bands, and so the gap, were made self-consistent with spin–orbit coupling, with no atom moved.", "The crystal has an inversion, which with time reversal keeps every level twofold, so no band's spins are split.", "Coordinates of k are in the reciprocal axes of the conventional cell.", "The remaining notes are on the crystal's structure and ground state.", "In a crystal of molecules, the gap in r²SCAN+rVV10 was typically 35 to 45% narrower than by G₀W₀ in our tests."], "caution": "The crystal's structure or ground state is in some doubt; see the notes after the results.", "structure": {"cell": {"a": 4.638, "b": 7.467, "c": 12.629, "alpha": 64.39, "beta": 80.09, "gamma": 84.37}, "sites": [["C", "2i", 0.0884, 0.4766, 0.4543], ["C", "2i", 0.3901, 0.9543, 0.2347], ["C", "2i", 0.4044, 0.3685, 0.36], ["H", "2i", 0.0686, 0.1448, 0.155], ["H", "2i", 0.06, 0.1482, 0.9085], ["H", "2i", 0.1119, 1.015, 0.36], ["H", "2i", 0.2628, 0.2437, 0.7107], ["H", "2i", 0.2282, 0.554, 0.1158], ["H", "2i", 0.2556, 0.5243, 0.0001], ["H", "2i", 0.3354, 0.0753, 0.0619], ["H", "2i", 0.3157, 0.3081, 0.8718], ["H", "2i", 0.4072, 0.8528, 0.4109], ["O", "2i", 0.2178, 0.8557, 0.5919], ["O", "2i", 0.217, 0.6237, 0.0307], ["O", "2i", 0.2702, 0.6943, 0.7782], ["N", "2i", 0.0316, 0.5599, 0.341], ["N", "2i", 0.2381, 0.4903, 0.2797], ["N", "2i", 0.2433, 0.0586, 0.1446], ["N", "2i", 0.2803, 0.1656, 0.8873], ["N", "2i", 0.3227, 0.3522, 0.4706], ["N", "2i", 0.3466, 0.733, 0.6723], ["N", "2i", 0.3018, 0.9466, 0.3423], ["N", "2i", 0.3652, 0.1465, 0.7807]], "relaxed_in": "r²SCAN+rVV10", "starting_structure": "a calculated one from the Materials Cloud three-dimensional crystals database, as copied in the data set Massive Atomic Diversity"}, "values": {"r²SCAN_gap_without_the_coupling_eV": 2.09, "r²SCAN_gap_with_the_coupling_eV": 2.09, "valence_top_at": "near k = (−0.48, 0.44, 0.06)", "conduction_bottom_at": "zone-boundary point k = (0.5, 0, 0)", "valence_spin_splitting_meV": 0, "valence_spin_splitting_coefficient_α_eV_Å": 0, "conduction_spin_splitting_meV": 0, "conduction_spin_splitting_coefficient_α_eV_Å": 0}, "ground_state": {"method": "r²SCAN+rVV10", "program": "dft", "energy_above_hull_meV_per_atom": 284, "magnetic_order": "none"}, "notes_on_the_results": {"notes": ["Without the coupling, neither edge is a threefold level that lies clear of the other bands, so no split-off energy is given.", "The remaining notes are on the crystal's structure and ground state.", "The crystal's relaxation moved far from the starting structure."]}, "run_times": {"this_property": ["r²SCAN single point, 2 runs (46 atoms): 5 s (30 k-points) and 11 s (120 k-points) on 16 vCPUs (AMD EPYC).", "r²SCAN single point with band energies, 4 runs (46 atoms, 30 k-points): from 10 s (bands at 15 k-points) to 24 s (bands at 125 k-points) on 16 vCPUs (Intel Xeon), summing to 63 s.", "r²SCAN+SOC single point with band energies (46 atoms, 30 k-points, with a search for the band edges over many further k-points): 33 s on 16 vCPUs (Intel Xeon).", "Together these used 30 vCPU-minutes."]}}